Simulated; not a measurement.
{"formula": "Ra2ZnN2", "space_group": "I4/mmm", "property": "orbital make-up of the electronic states", "method": {"name": "r²SCAN, with Löwdin's projections of the states", "program": "our DFT code", "known_error": "In our tests on 61 crystals, our DFT code and VASP agreed within 0.05 eV on a centre and 1 point on a share nine times in ten, but another choice of orbitals often changes a share by 10 to 60% of itself, and typically moves a centre by 0.1 eV, or by 0.3 for an early metal's d and 0.7 for a metal's p."}, "notes": ["Our DFT code projects the states on free atoms' orbitals, made orthogonal by Löwdin's method, and our own script averages over energy, so counts and shares are approximate.", "A shell's centre is the mean energy of the middle 80% of its filled states, over all its element's atoms, and its marks are the means around their 10% and 90% points. Its count includes its share of the bonds, so a formally empty shell has one too.", "What a shell has below the lowest energy that is counted, as in the 2s bands of N, O and F, is left out, so its count can be short.", "In our tests against measurement (in arXiv:1505.05245 and arXiv:2007.11150), r²SCAN put the d states of Zn and Cd 1.6 to 3.2 eV too high.", "Energies are from the valence-band top, and states are counted down to −12 eV, or −17 for Zn 3d. A shell may have gaps between its marks, so its centre is a mean and needn't be a level. Weight in a distant band can pull a mark far out, and the centre too.", "The shares of the highest filled and the lowest empty state are means over any states that are degenerate with them. Those within 0.3 eV can differ, since a flatter band nearby can outweigh that state.", "The rest of the states lies in shells that aren't named, such as most elements' outer s, or in no orbital, as between the atoms. At the lowest empty state it is so large that the named shells are a poor description. Most metals' empty p shells aren't projected on, so their neighbours' counts and shares take in part of that weight.", "The empty d shell of Ra is projected on for the shares, and not for the counts.", "The d shell of Ra is wide enough to take in part of the neighbours' states, so its weight in the filled states can be too high.", "The values leave out spin–orbit coupling.", "The remaining notes are on the crystal's structure and ground state.", "Nearly all the compounds of Ra from which the hull is built are copies of like elements' compounds, so a missing competing phase is likelier than usual."], "values": {"filled_shells": {"Zn 3d": {"electrons_per_atom": 9.9, "centre_eV": -6.99, "lower_mark_eV": -7.1, "upper_mark_eV": -6.8}, "N 2p": {"electrons_per_atom": 4.8, "centre_eV": -1.64, "lower_mark_eV": -4.3, "upper_mark_eV": -0.5}}, "shares_within_0.3_eV_of_the_valence_band_top_percent": {"N 2p": 82, "Ra 6d": 7, "Zn 3d": 3, "the rest": 8}, "shares_within_0.3_eV_of_the_conduction_band_bottom_percent": {"Ra 6d": 70, "N 2p": 15, "Zn 3d": 1, "the rest": 14}, "shares_of_the_highest_filled_state_percent": {"N 2p": 85, "Ra 6d": 4, "Zn 3d": 3, "the rest": 9}, "shares_of_the_lowest_empty_state_percent": {"Ra 6d": 12, "N 2p": 11, "Zn 3d": 6, "the rest": 71}}, "structure": {"cell": {"a": 4.31, "c": 13.146}, "sites": [["Ra", "4e", 0, 0, 0.3457], ["Zn", "2a", 0, 0, 0], ["N", "4e", 0, 0, 0.1385]], "relaxed_in": "r²SCAN", "starting_structure": "a guess, made by putting other elements into another crystal's structure, with its cell estimated from like compounds, by learned potentials and a fit to DFT's volumes"}, "ground_state": {"method": "r²SCAN", "program": "our DFT code", "energy_above_hull_meV_per_atom": 0, "magnetic_order": "none"}, "notes_on_the_results": {"notes": ["The remaining notes are on the crystal's structure and ground state.", "At its size, the gap in r²SCAN is typically 20 to 40% too narrow, by our tests, and can be under half the real one."]}, "run_times": {"this_property": ["Our DFT code, r²SCAN single point with density of states, 2 runs (5 atoms, 7×7×7 k-mesh, 14×14×14 k-mesh for the density of states): 43 to 65 s each on 4 vCPUs (Intel Xeon).", "Of these, the runs added for the analysis of the shells (methods run: r²SCAN) used 2.9 vCPU-minutes.", "Of these, the runs added for the analysis of the band edges (methods run: r²SCAN) used 4.3 vCPU-minutes.", "A calculation may also rest on runs that weren't added for it."]}}